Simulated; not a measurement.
{"formula": "Mg2Si", "space_group": "Fm-3m", "property": "the optical frequencies, with the atoms that move in each", "method": {"name": "lattice dynamics at Γ, starting from the crystal as relaxed in revTPSS", "program": "VASP 6.6.1", "run_in": "revTPSS", "as_run": ["VASP calculated the vibrations at Γ from displacements in revTPSS, for the relaxed crystal."], "in_general": "The harmonic frequencies at the zone centre of the primitive cell are calculated in the ground state's own method and magnetic order, for a metal or an insulator. They leave out the longitudinal shift, anharmonicity and the rest of the zone, so they can't show that a crystal is stable. Against 15 or more crystals' measurements, r²SCAN's and HSE06's highest frequency was typically 2 or 3% off, more if soft. Our DFT code gives the force constants, or VASP the forces on displaced atoms, from which our own scripts take them. The scripts impose the crystal's symmetry and the acoustic sum rule, and find the modes."}, "notes": ["VASP calculated the vibrations at Γ from displacements in revTPSS, for the relaxed crystal."], "values": {"lowest_optical_vibration_at_Γ_in_cm⁻¹": 260, "highest_vibration_at_Γ_without_the_longitudinal_shift_in_cm⁻¹": 281}, "structure": {"cell": {"a": 6.339}, "sites": [["Mg", "8c", 0.25, 0.25, 0.25], ["Si", "4a", 0, 0, 0]], "relaxed_in": "revTPSS", "starting_structure": "a measured one from the Crystallography Open Database"}, "notes_on_the_results": {"notes": ["Optical vibrations at Γ in cm⁻¹, each with the element that has the largest share of its kinetic energy: 260 (×3, 100% Mg), 281 (×3, 63% Si). In a polar crystal these are the transverse frequencies.", "Each element's frequency in cm⁻¹, if one of its atoms moved in every primitive cell, all in step, with the other atoms held, as a root mean square over sites and directions: Mg 220 and Si 223. The root mean square of all the frequencies at Γ, with the three acoustic ones as zero, is 221 cm⁻¹."]}, "run_times": {"this_calculation": ["VASP, revTPSS forces in one displaced cell for Γ phonons, 2 runs (3 atoms, 15×15×15 k-mesh): 50 to 63 s each on 16 vCPUs."]}}